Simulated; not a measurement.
{"title": "First ligand exchange, on hydroxylated monoclinic HfO₂(-111), with 2.3 terminal OH and 2.3 bridging OH per nm²: NbF₅ monomer binds at O–H and loses F as HF", "sort": "first ligand exchange", "process": "Steps of this sort occur in a precursor's half-cycle of atomic layer deposition. These molecules and this surface are one of many combinations that were calculated for comparison, and need not be a working process.", "equation": "O–H* + NbF₅ → O–NbF₄* + HF", "notation": "A star marks what is bound to the surface. NbF₅ arrives as a monomer. Such compounds can form dimers or chains, and the energies leave out what it takes to part those.", "surface": "hydroxylated monoclinic HfO₂(-111), with 2.3 terminal OH and 2.3 bridging OH per nm²", "molecules": ["NbF₅, niobium pentafluoride", "HF, hydrogen fluoride"], "series": [{"series": "on several surfaces: NbF₅ monomer binds at X–H and loses F as HF", "what_changes": "the surface", "here": "hydroxylated monoclinic HfO₂(-111), with 2.3 terminal OH and 2.3 bridging OH per nm²"}, {"series": "on hydroxylated monoclinic HfO₂(-111), with 2.3 terminal OH and 2.3 bridging OH per nm²: MF₅ binds at O–H and loses F as HF", "what_changes": "the central atom M", "here": "Nb (monomer)"}, {"series": "on hydroxylated monoclinic HfO₂(-111), with 2.3 terminal OH and 2.3 bridging OH per nm²: NbL₅ binds at O–H and loses L as HL", "what_changes": "the ligand L", "here": "F (monomer)"}], "method": {"slab": "The slab was cut from the bulk crystal, with 3 trilayers, of which the lowest is held. Water was split on it, at places that were sought with the learned potential PET-MAD and ranked in r²SCAN+rVV10. Its back has the same ending, which is held too. The cell has r²SCAN+rVV10's own lattice constants. A terminal OH can lean over to bridge two Hf at almost no change of energy, so an adsorbate can move it. On the like face of ZrO₂ every OH is bridging. For this record DFT relaxed all but the 45 held atoms of the slab's 126 (Hf₃₆H₁₂O₇₈), in a periodic cell of 11.87 by 12.09 Å at 114° (1.31 nm²) that is 25 Å high. Any DFT that went into making the slab beforehand, as for its lattice constants, was done in our DFT code, another plane-wave PAW code.", "dft": "Plane-wave PAW DFT in VASP 6.6.1, with a cutoff of 500 eV, the Γ point alone, Gaussian smearing of 0.01 eV and a dipole correction. Each gas is one molecule in a box, at the same cutoff. The PAW datasets are VASP's F_GW_new, H_GW, Hf_sv_GW, Nb_sv_GW and O_GW_new, whose projectors are applied in real space on slabs. Structures were converged on r²SCAN+rVV10's own forces, to 0.03 eV/Å unless a doubt says otherwise, by our optimiser, in which a learned potential only chooses the next point. Each energy is then a single point from a fresh start, with its total moment held at a whole number. Where a closed shell on a slab had orbitals that polarise easily, or a narrow gap, a start with opposed moments was tried too, and a triplet if that won, if the gap was narrow or, in r²SCAN+rVV10, if one atom had filled and empty levels close together. A molecule with a small gap was tried at other total moments. Other methods began from r²SCAN+rVV10's moments, and on a slab kept an open shell's total. The lowest state is given, and that search can miss a lower one. The values in HSE06-D3(BJ), rev-vdW-DF2 and RPBE are such single points on r²SCAN+rVV10's structures, and not those methods' own minima or saddles. RPBE has no dispersion term, so can put a state that dispersion binds, as it does a large adsorbed molecule, far too high. Short launches in RPBE start each run, seed its spins, and print the charges of r²SCAN+rVV10's orbitals, which they then hold still. Their energies and forces, of which VASP can warn, aren't used.", "search": "Paths were searched with the potential PET-MAD (PET-MAD-S 1.6, learned from r²SCAN without spin), with D3(BJ) added. From 26 choices of reacting atoms it relaxed 224 poses with the bonds half made, tried to climb from 32 of them to saddles, and drove the bonds from 20 other starts, and found 24 paths, repeats included. The choices were of these sorts: at an OH bonded to one Hf, with that group's own hydrogen; at an OH bonded to two Hf, with that group's own hydrogen; at an OH bonded to two Hf, with the proton of a neighbour, an OH bonded to one Hf; at an OH bonded to one Hf, with the proton of a neighbour, an OH bonded to two Hf; at an O atom bonded to three Hf, with the proton of a neighbour, an OH bonded to two Hf; at an O atom bonded to three Hf, with the proton of a neighbour, an OH bonded to one Hf; at an OH bonded to one Hf, with that group's own hydrogen, from a start that also touches an O atom bonded to three Hf; at an OH bonded to two Hf, with that group's own hydrogen, from a start that also touches an OH bonded to one Hf; and 2 more. A second learned potential made 184 further searches for saddles and relaxed 200 poses of the adsorbed gas. The path that is given began as the second potential's proposal. 6 of the lowest paths were then tried in DFT. The record gives one that runs downhill from the gas if there is one, and otherwise the lowest, preferring those without side reactions. Each saddle has a negative curvature in DFT, and was followed down on both sides. A lower path, or another reaction altogether, may exist. Any barrier between the gas and the path's start wasn't searched for in DFT.", "zero_point_terms": "They are harmonic, from the vibrations of 12 atoms at and around the reacting bonds, with all the others held. Each is for r²SCAN+rVV10's own states, and needn't suit a method whose value is between others. DFT's are from central differences of 0.03 Å, which soften the turning of an X–H, so that a free H₂'s or HF's reads up to about 200i cm⁻¹. "}, "known_errors": ["This sort of step missed our check against measurements. Against 4 measured apparent activation energies, of silanes with silica's OH and of water with Al–CH₃, with zero-point terms added, r²SCAN+rVV10 was off by 0.27 eV on average (31% of their mean size), and too low in 2. On the same structures the error was 0.26 eV (30%) in HSE06-D3(BJ), 0.28 eV (33%) in rev-vdW-DF2, 0.48 eV (56%) in RPBE. Of 5 differences over 0.3 eV between those cases, r²SCAN+rVV10 had the right sign in 3, and was off by 0.45 eV (55%) on average. One reference was measured in supercritical CO₂, and one is our slope through two measured rates. No barrier of a metal precursor, or on a nitride, was checked. As a rough test of energies, one molecule's ligand exchanges in r²SCAN+rVV10 released this share of a whole cycle's measured heat, which includes the film's condensation: 72% for Al₂O₃. These checks, and any counts of repeated searches, are from calculations in our DFT code, another code. On our DFT code's structures for 81 cases, VASP's barriers and energies differed from that code's by a mean 0.016 eV in r²SCAN+rVV10 (1.4% of their mean size), by 0.009 eV or less in HSE06-D3(BJ) and RPBE (under 1%), and by 0.031 eV in rev-vdW-DF2 (3%). In the 38 quickest of 64 cases that were repeated whole, r²SCAN+rVV10's values differed by a median 0.013 eV (1%). But three of those searches ended with another path or site, and had values up to fourfold, or 1.5 eV, apart.", "In 97 random steps of this kind, searched with one potential, a second search with twice the tries found a path more than 0.1 eV lower, or one with no barrier, in 16, where barriers averaged 0.9 eV. Three slower ones hadn't ended, and neither search can find a mechanism that wasn't among its routes.", "In our DFT code, a finer k-mesh moved barriers and reaction energies by under 0.01 eV on average (under 1%), and by 0.17 eV at most.", "Energies are electronic ones, extrapolated to no smearing, with no zero-point, thermal or entropy terms and no spin–orbit coupling. They hold for this slab and coverage, and the slab's size wasn't varied for this case."], "doubts": ["Some of these results are doubtful; see the notes after them."], "reacting_bonds": {"site_and_mechanism": "at an OH bonded to one Hf, with that group's own hydrogen, from a start that also touches an O atom bonded to three Hf", "bonds_to_form": ["H124–F128", "Nb127–O121"], "bonds_to_break": ["O121–H124"], "pairs_that_the_search_drew_together": ["Nb127–O109"], "bonds_free_to_break_or_stay": ["Nb127–F128"]}, "outcome": "One saddle was found on the path. The path's largest rise is from the adsorbed complex to the products apart.", "values": [{"quantity": "barrier", "definition": "The energy of the saddle less that of the adsorbed complex. The path itself starts 0.23 eV above the latter, and no barrier between those two was calculated.", "eV": {"r²SCAN+rVV10": 1.11, "HSE06-D3(BJ)": 1.02, "rev-vdW-DF2": 0.97, "RPBE": 0.82}, "agreement": "The slab's 3 methods with dispersion span 0.14 eV, or 13% of r²SCAN+rVV10's value.", "zero_point_term_to_add_eV": {"r²SCAN+rVV10": -0.08}}, {"quantity": "saddle's energy from the gas", "definition": "The energy of the saddle less that of the reactants apart. It's negative where the saddle lies below the gas's level.", "eV": {"r²SCAN+rVV10": -2.57, "HSE06-D3(BJ)": -2.5, "rev-vdW-DF2": -2.01, "RPBE": -0.52}, "agreement": "The slab's 3 methods with dispersion agree on the sign, and span 0.56 eV, or 22% of r²SCAN+rVV10's value. RPBE, without dispersion, has the same sign as r²SCAN+rVV10.", "zero_point_term_to_add_eV": {"r²SCAN+rVV10": -0.01}}, {"quantity": "reverse barrier", "definition": "The energy of the saddle less that of the path's end.", "eV": {"r²SCAN+rVV10": 0.01, "HSE06-D3(BJ)": 0.03, "rev-vdW-DF2": 0.01, "RPBE": 0.06}, "agreement": "The slab's 3 methods with dispersion span 0.02 eV.", "zero_point_term_to_add_eV": {"r²SCAN+rVV10": -0.04}}, {"quantity": "largest rise", "definition": "Each method's own largest rise from one state to a later one, between the reactants and the products, among the states that it calculated. In r²SCAN+rVV10 it's from the adsorbed complex to the products apart.", "eV": {"r²SCAN+rVV10": 1.4, "HSE06-D3(BJ)": 1.12, "rev-vdW-DF2": 1.14, "RPBE": 0.82}, "agreement": "The slab's 3 methods with dispersion span 0.28 eV, or 20% of r²SCAN+rVV10's value.", "zero_point_term_to_add_eV": {"r²SCAN+rVV10": -0.11}}, {"quantity": "adsorption energy", "definition": "The energy of the adsorbed complex less that of the reactants apart. It's negative where the gas binds, before it reacts. Only places near the reacting sites were searched.", "eV": {"r²SCAN+rVV10": -3.67, "HSE06-D3(BJ)": -3.52, "rev-vdW-DF2": -2.98, "RPBE": -1.35}, "agreement": "The slab's 3 methods with dispersion agree on the sign, and span 0.69 eV, or 19% of r²SCAN+rVV10's value. RPBE, without dispersion, has the same sign as r²SCAN+rVV10.", "zero_point_term_to_add_eV": {"r²SCAN+rVV10": 0.07}}, {"quantity": "reaction energy", "definition": "The energy of the products apart less that of the reactants apart. It's negative where the step releases energy. The surface after was relaxed from this path's end, and may not be in its lowest form.", "eV": {"r²SCAN+rVV10": -2.28, "HSE06-D3(BJ)": -2.39, "rev-vdW-DF2": -1.84, "RPBE": -0.76}, "agreement": "The slab's 3 methods with dispersion agree on the sign, and span 0.55 eV, or 24% of r²SCAN+rVV10's value. RPBE, without dispersion, has the same sign as r²SCAN+rVV10.", "zero_point_term_to_add_eV": {"r²SCAN+rVV10": -0.04}}, {"quantity": "reaction energy before anything leaves", "definition": "The energy of the path's end less that of the reactants apart.", "eV": {"r²SCAN+rVV10": -2.58, "HSE06-D3(BJ)": -2.53, "rev-vdW-DF2": -2.02, "RPBE": -0.58}, "agreement": "The slab's 3 methods with dispersion agree on the sign, and span 0.56 eV, or 22% of r²SCAN+rVV10's value. RPBE, without dispersion, has the same sign as r²SCAN+rVV10.", "zero_point_term_to_add_eV": {"r²SCAN+rVV10": 0.03}}, {"quantity": "desorption energy of what leaves", "definition": "The energy of the products apart less that of the path's end. It includes the surface's relaxation afterwards, and no barrier to it was searched for.", "eV": {"r²SCAN+rVV10": 0.3, "HSE06-D3(BJ)": 0.14, "rev-vdW-DF2": 0.17, "RPBE": -0.17}, "agreement": "The slab's 3 methods with dispersion agree on the sign, and span 0.16 eV, or 53% of r²SCAN+rVV10's value. RPBE, without dispersion, has the opposite sign to r²SCAN+rVV10.", "zero_point_term_to_add_eV": {"r²SCAN+rVV10": -0.07}}], "rate_constants": {"about": "log₁₀ of rates in s⁻¹ over one saddle at one site, by harmonic transition-state theory. Each takes its method's energies, and r²SCAN+rVV10's quantum vibrations of the atoms that the zero-point terms cover, with those under 50 cm⁻¹ raised to that. The spread is that of the methods with dispersion. It isn't the whole error, since tunnelling, other paths, anharmonic motion and the other atoms' entropy are left out. None is given where a barrier is too low for the theory, or from a molecule that the method binds by under 3kT. They haven't been checked against measurements, and aren't rates of growth or etching.", "tables": [{"of": "From the adsorbed complex over the saddle. The molecule can desorb instead, so this doesn't rank gases by how readily they react. The products lie above this saddle, so the whole step can be far slower.", "rates": [{"celsius": 100, "log10_per_second": {"r²SCAN+rVV10": -1.1, "HSE06-D3(BJ)": 0.1, "rev-vdW-DF2": 0.7, "RPBE": 2.8}, "spread_in_decades": 1.8}, {"celsius": 200, "log10_per_second": {"r²SCAN+rVV10": 1.9, "HSE06-D3(BJ)": 2.8, "rev-vdW-DF2": 3.3, "RPBE": 4.9}, "spread_in_decades": 1.4}, {"celsius": 300, "log10_per_second": {"r²SCAN+rVV10": 3.8, "HSE06-D3(BJ)": 4.5, "rev-vdW-DF2": 5.0, "RPBE": 6.3}, "spread_in_decades": 1.2}, {"celsius": 400, "log10_per_second": {"r²SCAN+rVV10": 5.1, "HSE06-D3(BJ)": 5.8, "rev-vdW-DF2": 6.1, "RPBE": 7.2}, "spread_in_decades": 1.0}]}]}, "notes": ["A separate search over sites and conformers found no product of this equation alone that lies more than 0.05 eV below this path's.", "HSE06-D3(BJ)'s exact exchange is on VASP's coarser grid (PRECFOCK = Fast). "], "states": {"about": "All of these are r²SCAN+rVV10's, unless a key names another method. An atom's number is its place in the cell, and a bonded neighbour is any atom within about 1.3 times the sum of the covalent radii, which at a saddle can be a mere contact. Energies count from the surface before the step, with any arriving gas far away. An imaginary wavenumber is from DFT's curvature along a direction that the optimiser's model gave, so its size is roughly a lower limit. Stiff vibrations are the harmonic ones above 1300 cm⁻¹, of the atoms around the reacting bonds alone. A slab's gap and edges are those of the whole thin slab at its k-points, surface states and underside included, so they aren't the material's own. Where a molecule has no bound empty level, its LUMO is a state of its box. The dipole is the whole cell's, and is positive where its positive end is on top. Bader's charges are from VASP's smooth valence density, in basins that critic2 found, and in tests lay up to 0.23 e from those of our DFT code (about 6% of Si's, and 10% of H's). ", "in_order": [{"state": "the surface before the step", "is": "a minimum", "lengths_Å": {"O121–H124": 0.96}, "stiff_vibrations_per_cm": [3812], "bonded_neighbours_Å": {"O109": "Hf107 2.15, Hf100 2.16, Hf97 2.19", "O121": "H124 0.96, Hf97 2.04", "H124": "O121 0.96"}, "bader_charges_e": {"O109": -1.35, "O121": -1.28, "H124": 0.61}, "gap_eV": {"r²SCAN+rVV10": 4.84, "HSE06-D3(BJ)": 5.93}, "band_edges_from_the_vacuum_eV": {"r²SCAN+rVV10": {"highest_filled": -7.02, "lowest_empty": -2.18}, "HSE06-D3(BJ)": {"highest_filled": -7.76, "lowest_empty": -1.83}}, "dipole_e_Å": 0.0}, {"state": "the arriving gas", "is": "a molecule of NbF₅", "lengths_Å": {"Nb127–F128": 1.87}, "bonded_neighbours_Å": {"Nb127": "F130 1.84, F132 1.84, F131 1.84, F129 1.87, F128 1.87", "F128": "Nb127 1.87"}, "bader_charges_e": {"Nb127": 3.05, "F128": -0.63}, "homo_lumo_gap_eV": {"r²SCAN+rVV10": 6.52, "HSE06-D3(BJ)": 8.0}}, {"state": "the adsorbed complex", "is": "a minimum off the path, the lowest that was found with the gas whole, which may lie at another site", "energy_eV": -3.67, "lengths_Å": {"Nb127–F128": 1.89, "Nb127–O109": 2.0, "F130–Hf107": 2.08}, "stiff_vibrations_per_cm": [3813], "bonded_neighbours_Å": {"Hf107": "O96 2.03, O83 2.05, O114 2.15, O116 2.16, O85 2.17, O109 2.42, F130 2.08", "O109": "Nb127 2.00, Hf100 2.25, Hf97 2.26, Hf107 2.42", "Nb127": "F131 1.88, F128 1.89, F129 1.90, F132 2.07, F130 2.11, O109 2.00, O121 2.11", "F128": "Nb127 1.89", "F130": "Hf107 2.08, Nb127 2.11"}, "bader_charges_e": {"Hf107": 2.69, "O109": -1.28, "Nb127": 3.04, "F128": -0.64, "F130": -0.73, "sum over the atoms from the gas": -0.35}, "gap_eV": {"r²SCAN+rVV10": 3.53, "HSE06-D3(BJ)": 4.65}, "dipole_e_Å": -0.29, "other_bonds_since_the_reactants": "Hf100–F132, Hf106–O122 and Hf107–F130 formed"}, {"state": "the path's start", "is": "a minimum", "energy_eV": -3.44, "lengths_Å": {"H124–F128": 2.35, "Nb127–O121": 2.13, "O121–H124": 0.96, "Nb127–O109": 2.03, "Nb127–F128": 1.88}, "other_bonds_since_the_reactants": "Hf100–F130 and Hf107–F132 formed"}, {"state": "the saddle", "is": "a saddle", "energy_eV": -2.57, "lengths_Å": {"H124–F128": 1.05, "Nb127–O121": 1.97, "O121–H124": 1.35, "Nb127–O109": 2.0, "Nb127–F128": 2.24}, "angles_deg": {"O121–H124–F128": 138, "Nb127–F128–H124": 75, "H124–O121–Nb127": 82, "F128–Nb127–O121": 64}, "imaginary_wavenumber_per_cm": 268, "stiff_vibrations_per_cm": [2099], "bonded_neighbours_Å": {"O109": "Nb127 2.00, Hf100 2.23, Hf97 2.29, Hf107 2.36", "O121": "Nb127 1.97, Hf97 2.05", "H124": "F128 1.05, Nb127 2.22", "Nb127": "F129 1.86, F131 1.89, F130 2.02, F132 2.10, F128 2.24, O121 1.97, O109 2.00, H124 2.22", "F128": "H124 1.05, Nb127 2.24"}, "bader_charges_e": {"O109": -1.28, "O121": -1.21, "H124": 0.72, "Nb127": 2.99, "F128": -0.74}, "gap_eV": {"r²SCAN+rVV10": 3.7, "HSE06-D3(BJ)": 4.83}, "dipole_e_Å": -0.5, "other_bonds_since_the_reactants": "Hf100–F130 and Hf107–F132 formed"}, {"state": "the path's end", "is": "a minimum", "energy_eV": -2.58, "lengths_Å": {"H124–F128": 0.97, "Nb127–O121": 1.92, "O121–H124": 1.59, "Nb127–O109": 2.0, "Nb127–F128": 2.36}, "stiff_vibrations_per_cm": [3083], "bonded_neighbours_Å": {"O109": "Nb127 2.00, Hf100 2.23, Hf97 2.29, Hf107 2.35", "O121": "Nb127 1.92, Hf97 2.05", "H124": "F128 0.97", "Nb127": "F129 1.86, F131 1.89, F130 2.02, F132 2.10, F128 2.36, O121 1.92, O109 2.00", "F128": "H124 0.97, Nb127 2.36"}, "bader_charges_e": {"O109": -1.29, "O121": -1.19, "H124": 0.76, "Nb127": 2.98, "F128": -0.76}, "gap_eV": {"r²SCAN+rVV10": 3.82, "HSE06-D3(BJ)": 4.96}, "dipole_e_Å": -0.47, "other_bonds_since_the_reactants": "Hf100–F130 and Hf107–F132 formed"}, {"state": "the surface after the step", "is": "a minimum", "lengths_Å": {"Nb127–O121": 1.8, "Nb127–O109": 2.04}, "bonded_neighbours_Å": {"O109": "Nb127 2.04, Hf100 2.22, Hf97 2.23, Hf107 2.34", "O121": "Nb127 1.80, Hf97 2.11", "Nb127": "O121 1.80, O109 2.04, F129 1.86, F131 1.91, F130 2.03, F132 2.11"}, "bader_charges_e": {"O109": -1.31, "O121": -1.07, "Nb127": 2.93}, "gap_eV": {"r²SCAN+rVV10": 3.87, "HSE06-D3(BJ)": 5.0}, "band_edges_from_the_vacuum_eV": {"r²SCAN+rVV10": {"highest_filled": -7.57, "lowest_empty": -3.7}, "HSE06-D3(BJ)": {"highest_filled": -8.34, "lowest_empty": -3.34}}, "dipole_e_Å": -0.39, "other_bonds_since_the_reactants": "Hf100–F130 and Hf107–F132 formed"}, {"state": "the leaving gas", "is": "a molecule of HF", "lengths_Å": {"H124–F128": 0.92}, "stiff_vibrations_per_cm": [4049], "bonded_neighbours_Å": {"H124": "F128 0.92", "F128": "H124 0.92"}, "bader_charges_e": {"H124": 0.75, "F128": -0.75}, "homo_lumo_gap_eV": {"r²SCAN+rVV10": 9.72, "HSE06-D3(BJ)": 10.72}}]}, "structures": {"about": "Positions in Å of the reacting groups and the atoms that hold them, with the vacuum along +z. The slab is periodic in its plane, so two bonded atoms may be printed a cell apart. The minima and saddles are r²SCAN+rVV10's.", "the path's start": "Hf97 -3.64 9.36 14.71; Hf100 -1.09 6.78 14.90; Hf107 -0.58 10.95 15.17; O109 -1.61 8.86 15.57; O121 -3.49 9.76 16.76; H124 -4.09 10.17 17.39; Nb127 -1.79 8.77 17.59; F128 -2.61 9.54 19.10; F129 -0.24 8.80 18.60; F130 -0.86 7.03 17.02; F131 -3.12 7.42 17.78; F132 -1.12 10.72 17.18", "the saddle": "Hf97 -3.66 9.35 14.73; Hf100 -1.08 6.77 14.87; Hf107 -0.58 10.95 15.15; O109 -1.58 8.84 15.53; O121 -3.64 9.47 16.78; H124 -3.73 9.97 18.03; Nb127 -1.95 8.75 17.49; F128 -3.16 9.97 18.92; F129 -0.77 8.94 18.90; F130 -0.91 7.08 17.04; F131 -3.08 7.39 18.15; F132 -1.26 10.70 17.13", "the path's end": "Hf97 -3.66 9.35 14.74; Hf100 -1.08 6.77 14.87; Hf107 -0.58 10.95 15.15; O109 -1.56 8.84 15.51; O121 -3.64 9.42 16.79; H124 -3.78 10.09 18.22; Nb127 -1.98 8.76 17.47; F128 -3.19 10.09 19.00; F129 -0.81 8.98 18.91; F130 -0.95 7.08 17.04; F131 -3.07 7.43 18.25; F132 -1.28 10.71 17.12"}, "notes_on_the_results": {"doubts": ["By the adsorbed complex, Hf106–O122 formed too. The equation doesn't show that, and the energies include it."]}, "run_times": ["search for the step's paths with the learned potential PET-MAD and D3(BJ) (132 atoms): 5,717 s on 16 vCPUs (AMD EPYC).", "first guesses at the step's saddles with the learned potential PET-MAD and D3(BJ) (132 atoms): 633 s on 16 vCPUs (AMD EPYC).", "searches for saddles and their ends with a learned potential, and not DFT, 3 runs (132 atoms): 21 to 341 s each on one shared H100.", "turning groups about their bonds, with no energies: 7 s on 4 vCPUs (AMD EPYC).", "relaxations with a learned potential, and not DFT, 2 runs (130 to 132 atoms): 42 to 46 s each on one shared H100.", "checks of the proposed structures with the learned potential PET-MAD and D3(BJ), 2 runs (132 atoms): 32 to 279 s each on 8 vCPUs (AMD EPYC, Intel Xeon).", "r²SCAN+rVV10 relaxation in VASP, with the learned potential PET-MAD choosing the steps, 10 runs (126 to 132 atoms): 420 to 2,204 s each on 32 vCPUs (AMD EPYC, Intel Xeon).", "r²SCAN+rVV10 single point in VASP, after a rough start in RPBE, 13 runs (126 to 132 atoms): 314 to 871 s each on 32 vCPUs (AMD EPYC, Intel Xeon).", "r²SCAN+rVV10 relaxation of a molecule in VASP, with the learned potential PET-MAD choosing the steps, 2 runs (2 to 6 atoms): 53 to 2,848 s each on 8 vCPUs (AMD EPYC, Intel Xeon).", "r²SCAN+rVV10 single point of a molecule in VASP, after a rough start in RPBE, 2 runs (2 to 6 atoms): 115 to 276 s each on 8 vCPUs (AMD EPYC).", "r²SCAN+rVV10 search for saddles and their ends in VASP, with the learned potential PET-MAD choosing the steps (132 atoms): 10,036 s on 32 vCPUs (AMD EPYC).", "search for the lowest product with the learned potential PET-MAD and D3(BJ) (132 atoms): 391 s on 16 vCPUs (AMD EPYC).", "rev-vdW-DF2 single point of a molecule in VASP, after a rough start in RPBE, 2 runs (2 to 6 atoms): 46 to 71 s each on 8 vCPUs (AMD EPYC).", "RPBE single point of a molecule in VASP, after a rough start in RPBE, 2 runs (2 to 6 atoms): 23 to 48 s each on 8 vCPUs (AMD EPYC).", "HSE06-D3(BJ) single point of a molecule in VASP, after a rough start in RPBE, 2 runs (2 to 6 atoms): 36 to 68 s each on 8 vCPUs (AMD EPYC).", "rev-vdW-DF2 single point in VASP, after a rough start in RPBE, 5 runs (126 to 132 atoms): 402 to 701 s each on 16 vCPUs (AMD EPYC).", "RPBE single point in VASP, after a rough start in RPBE, 5 runs (126 to 132 atoms): 280 to 563 s each on 16 vCPUs (AMD EPYC).", "HSE06-D3(BJ) single point in VASP, after a rough start in RPBE, 5 runs (126 to 132 atoms): 1,377 to 2,447 s each on 32 vCPUs (AMD EPYC, Intel Xeon).", "r²SCAN+rVV10 force constants by finite differences in VASP, 5 runs (126 to 132 atoms): 5,003 to 8,908 s each on 32 vCPUs (AMD EPYC, Intel Xeon).", "r²SCAN+rVV10 force constants by finite differences in VASP, 2 runs (2 to 6 atoms): 308 to 1,427 s each on 8 vCPUs (AMD EPYC)."]}